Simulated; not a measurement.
{"title": "an adsorbed MoBr₃ taking Br from the terrace, and leaving as MoBr₄, on Mo(110) with 4 Br on the cell's terrace", "sort": "a metal adatom's uptake of a ligand, and its desorption", "process": "chemical etching, by neutral molecules or atoms in a vacuum, with no ions, light or solvent", "equation": "*MoBr₃ + *Br → MoBr₄(g)", "notation": "A star marks an atom or group that is bound to the metal, and (g) one molecule in the gas. The adatom is written with every ligand that touches it, whether or not that also touches the terrace.", "surface": "Mo(110), with one Mo adatom as *MoBr₃, and 4 further Br on the terrace in each cell (3.6 per nm²). A learned potential relaxed 240 arrangements, and DFT 3 of the lowest that have just those ligands on the adatom, a further Br near it and a whole terrace. The lowest that kept those ligands and the terrace in DFT began the search for paths. But the energies count from a form that r²SCAN+rVV10 puts about 0.08 eV lower. It came from a later check, which compared the minima that DFT had already met with any new ones that a learned potential proposed and DFT relaxed, with the further Br at any distance. Another may be lower still.", "series": [{"series": "A metal's adatom takes a ligand from the terrace and desorbs (the element that it takes: Br; the atoms of that element that it already has: 3; its other ligands, which are O atoms: 0; the atoms of that element on the cell's terrace: 4)", "what_changes": "the metal and its face", "here": "Mo on Mo(110)"}, {"series": "A metal's adatom takes a ligand from the terrace and desorbs (the metal and its face: Mo on Mo(110); the atoms of that element that it already has: 3; its other ligands, which are O atoms: 0; the atoms of that element on the cell's terrace: 4)", "what_changes": "the element that it takes", "here": "Br"}, {"series": "A metal's adatom takes a ligand from the terrace and desorbs (the metal and its face: Mo on Mo(110); the element that it takes: Br; its other ligands, which are O atoms: 0; the atoms of that element on the cell's terrace: 4)", "what_changes": "the atoms of that element that it already has", "here": 3}, {"series": "A metal's adatom takes a ligand from the terrace and desorbs (the metal and its face: Mo on Mo(110); the element that it takes: Br; the atoms of that element that it already has: 3; its other ligands, which are O atoms: 0)", "what_changes": "the atoms of that element on the cell's terrace", "here": 4}], "method": {"slab": "The slab was cut from the bulk crystal, with 4 atomic layers. The lowest 2 are held at the bulk's places. For this record DFT relaxed all but the 32 held atoms of the slab's 72 (Mo₆₅Br₇), in a periodic cell of 10.89 by 10.89 Å at 109° (1.12 nm²) that is 22.5 Å high.", "dft": "Plane-wave PAW DFT, with a cutoff of 510 eV (around which the plane waves fade out), a 3×3 mesh of k-points centred on Γ, Gaussian smearing of 0.2 eV and a dipole correction. Each gas is one molecule in a box, at the same cutoff. Structures were converged on r²SCAN+rVV10's own forces, to 0.03 eV/Å unless a doubt says otherwise, by our optimiser, in which a learned potential only chooses the next point. Each energy is then a single point with a search for lower electronic states, magnetic ones included. The values in rev-vdW-DF2 and RPBE are such single points on r²SCAN+rVV10's structures, and not those methods' own minima or saddles. RPBE has no dispersion term, so can put a state that dispersion binds, as it does a large adsorbed molecule, far too high.", "search": "Paths were searched with the potential PET-MAD (PET-MAD-S 1.6, learned from r²SCAN without spin), with D3(BJ) added. From 4 choices of reacting atoms it relaxed 377 poses with the bonds half made, tried to climb from 3 of them to saddles, and drove the bonds from 40 other starts, and found 32 paths, repeats included. The choices were of these sorts: with Br pulled along the terrace; with Br pulled off the terrace. 4 of the lowest paths were then tried in DFT. The record gives the lowest, preferring those without side reactions. Each saddle has a negative curvature in DFT, and was followed down on both sides. A lower path, or another reaction altogether, may exist. Beside those counts, a second search from 41 new starts, with another learned potential, offered DFT two further paths.", "zero_point_terms": "They are harmonic, from the vibrations of 9 atoms at and around the reacting bonds, with all the others held.", "warnings": "The optimiser's points go through the program's interface for dynamics, which can warn of a trajectory's energy whenever the search jumps to an unrelated structure. A real change of electronic state at a given structure shows against its single point, and is then listed as a doubt."}, "known_errors": ["This sort of step hasn't been checked against measurements. In a related check of 14 measured bonds of H, O, Cl and I atoms to metals, r²SCAN+rVV10 overbound by a mean 12% (28% in the four with a halogen), where RPBE erred by 5%.", "In 25 such steps whose site and path were searched again, from other seeds and harder, the barrier moved by a mean 0.09 eV (16%). It fell by 0.1 to 0.2 eV in four, and rose by 0.1 to 0.5 eV in six. ", "Energies are electronic ones, extrapolated to no smearing, with no zero-point, thermal or entropy terms and no spin–orbit coupling. They hold for this slab and coverage, and the slab's size wasn't varied for this case.", "The adatom stands for one that a step edge, an ion or earlier etching has supplied, and the cost of making it isn't included. Real metals often etch through a thicker reacted layer, or as dimers and trimers, which weren't calculated."], "doubts": ["The leaving molecule has an open shell, for which semilocal DFT without spin–orbit coupling is less sure. That bears only on the energies to the gas."], "reacting_bonds": {"mechanism_searched": "The adatom binds one more Br, which may also stay bound to the terrace. The path ends at the adsorbed MoBr₄, if that has a minimum, and the desorption is then given only as an energy.", "bonds_to_form": ["Mo65–Br70"], "bonds_free_to_break_or_stay": ["Mo52–Br70", "Mo51–Br70", "Mo63–Br70"]}, "outcome": "Three saddles were found on the path. The step's largest rise is from intermediate 2 to the products apart. At the path's end the new ligand is on 3 terrace atoms.", "values": [{"quantity": "barrier", "definition": "The energy of saddle 3 less that of intermediate 2. It's the path's largest rise from a minimum to a later saddle.", "eV": {"r²SCAN+rVV10": 0.32, "rev-vdW-DF2": 0.28, "RPBE": 0.31}, "agreement": "The slab's 2 methods with dispersion span 0.04 eV, or 12% of r²SCAN+rVV10's value.", "zero_point_term_to_add_eV": {"r²SCAN+rVV10": 0.0}}, {"quantity": "reverse barrier", "definition": "The energy of saddle 3 less that of the path's end. It's the largest such rise on the way back from the path's end, from a minimum that has the new bond, and before any clearly lower one that lacks it.", "eV": {"r²SCAN+rVV10": 0.09, "rev-vdW-DF2": 0.04, "RPBE": 0.06}, "agreement": "The slab's 2 methods with dispersion span 0.05 eV.", "zero_point_term_to_add_eV": {"r²SCAN+rVV10": 0.0}}, {"quantity": "largest rise", "definition": "Each method's own largest rise from one state to a later one, between the reactants and the products, among the states that it calculated. In r²SCAN+rVV10 it's from intermediate 2 to the products apart.", "eV": {"r²SCAN+rVV10": 6.58, "rev-vdW-DF2": 6.37, "RPBE": 3.93}, "agreement": "The slab's 2 methods with dispersion span 0.21 eV, or 3% of r²SCAN+rVV10's value.", "zero_point_term_to_add_eV": {"r²SCAN+rVV10": -0.02}}, {"quantity": "reaction energy", "definition": "The energy of the products apart less that of the surface before the step. It's negative where the step releases energy. The surface after is the lowest of 3 relaxed forms.", "eV": {"r²SCAN+rVV10": 6.32, "rev-vdW-DF2": 6.05, "RPBE": 3.47}, "agreement": "The slab's 2 methods with dispersion agree on the sign, and span 0.27 eV, or 4% of r²SCAN+rVV10's value. RPBE, without dispersion, has the same sign as r²SCAN+rVV10.", "zero_point_term_to_add_eV": {"r²SCAN+rVV10": -0.02}}, {"quantity": "reaction energy before anything leaves"}, {"quantity": "desorption energy of what leaves", "definition": "The energy of the products apart less that of the path's end. It includes the surface's relaxation afterwards, and no barrier to it was searched for. The path's end may not be the adsorbed product's lowest form.", "eV": {"r²SCAN+rVV10": 6.35, "rev-vdW-DF2": 6.13, "RPBE": 3.68}, "agreement": "The slab's 2 methods with dispersion agree on the sign, and span 0.22 eV, or 3% of r²SCAN+rVV10's value. RPBE, without dispersion, has the same sign as r²SCAN+rVV10.", "zero_point_term_to_add_eV": {"r²SCAN+rVV10": -0.02}}], "rate_constants": {"about": "log₁₀ of rates in s⁻¹ over one saddle at one site, by harmonic transition-state theory. Each takes its method's energies, and r²SCAN+rVV10's quantum vibrations of the atoms that the zero-point terms cover, with those under 50 cm⁻¹ raised to that. The spread is that of the methods with dispersion. It isn't the whole error, since tunnelling, other paths, anharmonic motion and the other atoms' entropy are left out. None is given where a barrier is too low for the theory, or from a molecule that the method binds by under 3kT. They haven't been checked against measurements, and aren't rates of growth or etching.", "tables": [{"of": "From intermediate 2 over saddle 3. The products lie above this saddle, so the whole step can be far slower.", "rates": [{"celsius": 25, "log10_per_second": {"r²SCAN+rVV10": 6.8, "rev-vdW-DF2": 7.3, "RPBE": 6.9}, "spread_in_decades": 0.5}, {"celsius": 250, "log10_per_second": {"r²SCAN+rVV10": 9.1, "rev-vdW-DF2": 9.4, "RPBE": 9.1}, "spread_in_decades": 0.3}, {"celsius": 600, "log10_per_second": {"r²SCAN+rVV10": 10.3, "rev-vdW-DF2": 10.5, "RPBE": 10.3}, "spread_in_decades": 0.2}]}, {"of": "Backwards from the path's end over saddle 3.", "rates": [{"celsius": 25, "log10_per_second": {"r²SCAN+rVV10": 10.7, "rev-vdW-DF2": 11.5, "RPBE": 11.2}, "spread_in_decades": 0.8}, {"celsius": 250, "log10_per_second": {"r²SCAN+rVV10": 11.3, "rev-vdW-DF2": 11.8, "RPBE": 11.7}, "spread_in_decades": 0.5}, {"celsius": 600, "log10_per_second": {"r²SCAN+rVV10": 11.7, "rev-vdW-DF2": 12.0, "RPBE": 11.9}, "spread_in_decades": 0.3}]}]}, "notes": ["Where two minima follow each other on the path, the saddle between them wasn't located. They can differ in conformation or in bonding.", "In the surface after the step the other adsorbed Br atoms are in the lowest arrangement that was relaxed for this record, so the energies to the gas include their rearranging.", "A separate search found no form of the adsorbed product that lies more than 0.05 eV below the path's end in r²SCAN+rVV10."], "states": {"about": "All of these are r²SCAN+rVV10's, unless a key names another method. An atom's number is its place in the cell, and a bonded neighbour is any atom within about 1.3 times the sum of the covalent radii, which at a saddle can be a mere contact. Energies count from the surface before the step, with any arriving gas far away. An imaginary wavenumber is from DFT's curvature along a direction that the optimiser's model gave, so its size is a lower limit. Atoms' moments are Hirshfeld's. Where a molecule has no bound empty level, its LUMO is a state of its box. A d band's centre is taken from 10 eV below the Fermi level to 5 eV above. The dipole is the whole cell's, and is positive where its positive end is on top.", "in_order": [{"state": "the surface before the step", "is": "a minimum", "energy_eV": 0.0, "lengths_Å": {"Mo65–Br70": 4.59, "Mo52–Br70": 2.64, "Mo51–Br70": 3.55, "Mo63–Br70": 2.79}, "bonded_neighbours_Å": {"Mo51": "10 Mo at 2.61 to 3.18, Br67 2.72", "Mo52": "10 Mo at 2.62 to 3.17, Br70 2.64", "Mo63": "10 Mo at 2.70 to 3.14, Br72 2.73, Br70 2.79", "Mo65": "Mo50 2.44, Mo49 2.53, Mo61 2.62, Mo62 3.31, Br68 2.58, Br66 2.63, Br67 2.82", "Br70": "Mo52 2.64, Mo64 2.65, Mo63 2.79"}, "bader_charges_e": {"Mo51": 0.14, "Mo52": 0.12, "Mo63": 0.21, "Mo65": 0.41, "Br70": -0.55}, "work_function_eV": 4.13, "d_band_centres_from_the_fermi_level_eV": {"Mo51": -0.52, "Mo52": -0.48, "Mo63": -0.6, "Mo65": -0.42}, "dipole_e_Å": 0.4}, {"state": "the path's start", "is": "a minimum", "energy_eV": 0.09, "lengths_Å": {"Mo65–Br70": 5.17, "Mo52–Br70": 2.63, "Mo51–Br70": 2.67, "Mo63–Br70": 2.77}, "other_bonds_since_the_reactants": "Mo54–Mo65, Mo62–Br67 and Mo64–Br68 formed, and Mo49–Br66, Mo51–Br67, Mo53–Br66, Mo57–Br68, Mo61–Mo65, Mo62–Mo65, Mo62–Br68 and Mo64–Br70 parted"}, {"state": "saddle 1", "is": "a saddle", "energy_eV": 0.15, "lengths_Å": {"Mo65–Br70": 4.88, "Mo52–Br70": 2.58, "Mo51–Br70": 2.93, "Mo63–Br70": 2.72}, "angles_deg": {"Mo52–Br70–Mo65": 62, "Mo51–Br70–Mo65": 119, "Mo63–Br70–Mo65": 114}, "imaginary_wavenumber_per_cm": 41, "bonded_neighbours_Å": {"Mo51": "10 Mo at 2.67 to 3.17, Br70 2.93, Br67 3.05", "Mo52": "Br70 2.58, 10 Mo at 2.64 to 3.15", "Mo63": "10 Mo at 2.68 to 3.16, Br72 2.72, Br70 2.72", "Mo65": "Mo49 2.34, Mo50 2.47, Mo54 3.13, Mo61 3.32, Br66 2.54, Br68 2.62, Br67 2.85", "Br70": "Mo52 2.58, Mo63 2.72, Mo51 2.93"}, "bader_charges_e": {"Mo51": 0.12, "Mo52": 0.13, "Mo63": 0.21, "Mo65": 0.57, "Br70": -0.53}, "work_function_eV": 4.36, "dipole_e_Å": 0.27, "other_bonds_since_the_reactants": "Mo54–Mo65 and Mo62–Br67 formed, and Mo49–Br66, Mo53–Br66, Mo57–Br68, Mo61–Mo65, Mo62–Mo65, Mo62–Br68 and Mo64–Br70 parted"}, {"state": "intermediate 1", "is": "a minimum", "energy_eV": -0.07, "lengths_Å": {"Mo65–Br70": 4.42, "Mo52–Br70": 2.63, "Mo51–Br70": 3.64, "Mo63–Br70": 2.75}, "bonded_neighbours_Å": {"Mo51": "10 Mo at 2.65 to 3.15, Br67 2.71", "Mo52": "10 Mo at 2.62 to 3.18, Br70 2.63", "Mo63": "10 Mo at 2.72 to 3.16, Br72 2.73, Br70 2.75", "Mo65": "Mo49 2.33, Mo50 2.44, Mo54 3.13, Mo61 3.25, Br66 2.54, Br68 2.57, Br67 3.13", "Br70": "Mo52 2.63, Mo64 2.65, Mo63 2.75"}, "bader_charges_e": {"Mo51": 0.11, "Mo52": 0.13, "Mo63": 0.23, "Mo65": 0.54, "Br70": -0.53}, "work_function_eV": 4.4, "dipole_e_Å": 0.24, "other_bonds_since_the_reactants": "Mo54–Mo65 and Mo62–Br67 formed, and Mo49–Br66, Mo53–Br66, Mo57–Br68, Mo61–Mo65, Mo62–Mo65 and Mo62–Br68 parted"}, {"state": "saddle 2", "is": "a saddle", "energy_eV": -0.07, "lengths_Å": {"Mo65–Br70": 4.45, "Mo52–Br70": 2.64, "Mo51–Br70": 3.63, "Mo63–Br70": 2.76}, "angles_deg": {"Mo52–Br70–Mo65": 72, "Mo51–Br70–Mo65": 117, "Mo63–Br70–Mo65": 129}, "imaginary_wavenumber_per_cm": 23, "bonded_neighbours_Å": {"Mo51": "10 Mo at 2.66 to 3.15, Br67 2.69", "Mo52": "10 Mo at 2.62 to 3.18, Br70 2.64", "Mo63": "10 Mo at 2.71 to 3.18, Br72 2.72, Br70 2.76", "Mo65": "Mo49 2.34, Mo50 2.43, Mo54 3.12, Mo61 3.26, Br66 2.55, Br68 2.58, Br67 3.08", "Br70": "Mo52 2.64, Mo64 2.65, Mo63 2.76"}, "bader_charges_e": {"Mo51": 0.12, "Mo52": 0.13, "Mo63": 0.22, "Mo65": 0.55, "Br70": -0.53}, "work_function_eV": 4.42, "dipole_e_Å": 0.23, "other_bonds_since_the_reactants": "Mo54–Mo65 formed, and Mo49–Br66, Mo53–Br66, Mo57–Br68, Mo61–Mo65, Mo62–Mo65 and Mo62–Br68 parted"}, {"state": "intermediate 2", "is": "a minimum", "energy_eV": -0.26, "lengths_Å": {"Mo65–Br70": 4.54, "Mo52–Br70": 2.67, "Mo51–Br70": 3.63, "Mo63–Br70": 2.72}, "bonded_neighbours_Å": {"Mo51": "Br67 2.63, 10 Mo at 2.64 to 3.18", "Mo52": "10 Mo at 2.62 to 3.18, Br70 2.67", "Mo63": "10 Mo at 2.70 to 3.15, Br70 2.72, Br72 2.77", "Mo65": "Mo49 2.34, Mo50 2.42, Mo54 3.11, Mo61 3.29, Br66 2.56, Br68 2.58, Br67 3.13", "Br70": "Mo64 2.65, Mo52 2.67, Mo63 2.72"}, "bader_charges_e": {"Mo51": 0.15, "Mo52": 0.13, "Mo63": 0.23, "Mo65": 0.54, "Br70": -0.54}, "work_function_eV": 4.44, "dipole_e_Å": 0.22, "other_bonds_since_the_reactants": "Mo54–Mo65 and Mo62–Br72 formed, and Mo49–Br66, Mo53–Br66, Mo57–Br68, Mo59–Br72, Mo61–Mo65, Mo62–Mo65 and Mo62–Br68 parted"}, {"state": "saddle 3", "is": "a saddle", "energy_eV": 0.06, "lengths_Å": {"Mo65–Br70": 3.52, "Mo52–Br70": 2.59, "Mo51–Br70": 4.14, "Mo63–Br70": 3.69}, "angles_deg": {"Mo52–Br70–Mo65": 95, "Mo51–Br70–Mo65": 129, "Mo63–Br70–Mo65": 137}, "imaginary_wavenumber_per_cm": 54, "bonded_neighbours_Å": {"Mo51": "10 Mo at 2.53 to 3.17, Br67 2.58", "Mo52": "10 Mo at 2.53 to 3.18, Br70 2.59", "Mo63": "10 Mo at 2.63 to 3.15, Br72 2.69", "Mo65": "Mo49 2.35, Mo50 2.39, Mo54 3.18, Mo61 3.22, Br66 2.57, Br68 2.58", "Br70": "Mo52 2.59, Mo64 2.68, Mo49 3.11"}, "bader_charges_e": {"Mo51": 0.14, "Mo52": 0.14, "Mo63": 0.14, "Mo65": 0.56, "Br70": -0.54}, "work_function_eV": 4.39, "dipole_e_Å": 0.24, "other_bonds_since_the_reactants": "Mo49–Br70, Mo54–Mo65, Mo55–Br67 and Mo62–Br72 formed, and Mo49–Br66, Mo53–Br66, Mo57–Br68, Mo59–Br72, Mo61–Mo65, Mo62–Mo65 and Mo62–Br68 parted"}, {"state": "intermediate 3", "is": "a minimum", "energy_eV": 0.02, "lengths_Å": {"Mo65–Br70": 3.22, "Mo52–Br70": 2.6, "Mo51–Br70": 4.32, "Mo63–Br70": 3.95}, "other_bonds_since_the_reactants": "Mo49–Br70, Mo54–Mo65, Mo55–Br67 and Mo62–Br72 formed, and Mo49–Br66, Mo53–Br66, Mo57–Br68, Mo59–Br72, Mo61–Mo65 and Mo62–Br68 parted"}, {"state": "the path's end", "is": "a minimum", "energy_eV": -0.03, "lengths_Å": {"Mo65–Br70": 3.01, "Mo52–Br70": 2.63, "Mo51–Br70": 4.49, "Mo63–Br70": 4.17}, "bonded_neighbours_Å": {"Mo51": "10 Mo at 2.62 to 3.16, Br67 2.70", "Mo52": "10 Mo at 2.62 to 3.17, Br70 2.63", "Mo63": "10 Mo at 2.64 to 3.14, Br72 2.69", "Mo65": "Mo50 2.41, Mo49 2.44, Mo61 3.21, Mo54 3.33, Br68 2.59, Br66 2.59, Br67 2.78, Br70 3.01", "Br70": "Mo52 2.63, Mo49 2.73, Mo64 2.87, Mo65 3.01"}, "bader_charges_e": {"Mo51": 0.11, "Mo52": 0.12, "Mo63": 0.12, "Mo65": 0.66, "Br70": -0.54}, "work_function_eV": 4.38, "dipole_e_Å": 0.25, "other_bonds_since_the_reactants": "Mo49–Br70 and Mo62–Br72 formed, and Mo49–Br66, Mo53–Br66, Mo57–Br68, Mo59–Br72, Mo61–Mo65 and Mo62–Br68 parted"}, {"state": "the surface after the step", "is": "a minimum", "bonded_neighbours_Å": {"Mo51": "10 Mo at 2.64 to 3.15", "Mo52": "10 Mo at 2.60 to 3.14", "Mo63": "10 Mo at 2.64 to 3.15"}, "bader_charges_e": {"Mo51": -0.05, "Mo52": 0.0, "Mo63": -0.05}, "work_function_eV": 4.4, "dipole_e_Å": 0.26}, {"state": "the leaving gas", "is": "a molecule of MoBr₄", "lengths_Å": {"Mo65–Br70": 2.38}, "bonded_neighbours_Å": {"Mo65": "Br66 2.38, Br67 2.38, Br68 2.38, Br70 2.38", "Br70": "Mo65 2.38"}, "bader_charges_e": {"Mo65": 1.58, "Br70": -0.4}, "moments_muB": {"molecule": 2.0, "Mo65": 1.56, "Br66": 0.11, "Br67": 0.11, "Br68": 0.11}, "homo_lumo_gap_eV": {"r²SCAN+rVV10": 1.77}}]}, "structures": {"about": "Positions in Å of the reacting groups and the atoms that hold them, with the vacuum along +z. The minima and saddles are r²SCAN+rVV10's. The slab is periodic in its plane, so two bonded atoms may be printed a cell apart.", "the path's start": "Mo49 3.69 5.06 12.49; Mo50 2.68 7.69 12.71; Mo51 1.88 10.29 12.60; Mo52 4.54 2.55 12.57; Mo54 5.41 7.69 12.69; Mo55 4.51 10.28 12.59; Mo61 0.85 5.12 12.64; Mo62 0.02 7.71 12.64; Mo63 2.71 0.08 12.68; Mo64 1.82 2.63 12.60; Mo65 3.44 6.17 14.54; Br66 5.49 7.42 15.36; Br67 1.37 7.85 15.08; Br68 1.62 4.24 15.02; Br70 4.29 1.07 14.73", "saddle 1": "Mo49 3.69 5.07 12.50; Mo50 2.71 7.69 12.69; Mo51 1.83 10.28 12.66; Mo52 4.57 2.55 12.55; Mo54 5.43 7.69 12.67; Mo55 4.50 10.29 12.57; Mo61 0.87 5.12 12.67; Mo62 0.02 7.72 12.62; Mo63 2.68 0.03 12.65; Mo64 1.81 2.61 12.59; Mo65 3.40 6.20 14.53; Br66 5.49 7.39 15.34; Br67 1.53 8.31 14.97; Br68 1.43 4.61 15.20; Br70 3.87 1.34 14.72", "saddle 2": "Mo49 3.68 5.07 12.55; Mo50 2.72 7.74 12.70; Mo51 1.84 10.27 12.61; Mo52 4.59 2.50 12.60; Mo54 5.43 7.68 12.66; Mo55 4.53 10.30 12.56; Mo61 0.90 5.14 12.72; Mo62 0.01 7.73 12.58; Mo63 2.72 0.03 12.66; Mo64 1.75 2.62 12.59; Mo65 3.36 6.27 14.53; Br66 5.54 7.32 15.33; Br67 1.77 8.88 14.91; Br68 1.19 5.16 15.35; Br70 3.14 1.83 14.70", "saddle 3": "Mo49 3.64 5.06 12.63; Mo50 2.74 7.80 12.67; Mo51 1.73 10.36 12.56; Mo52 4.59 2.50 12.61; Mo54 5.49 7.64 12.68; Mo55 4.54 10.29 12.67; Mo61 0.87 5.19 12.69; Mo62 0.01 7.70 12.60; Mo63 2.71 -0.02 12.58; Mo64 1.79 2.58 12.58; Mo65 3.24 6.38 14.53; Br66 5.52 7.22 15.34; Br67 2.83 9.57 14.76; Br68 0.92 5.59 15.34; Br70 3.26 2.87 14.80", "the path's end": "Mo49 3.59 5.11 12.64; Mo50 2.74 7.75 12.64; Mo51 1.79 10.29 12.64; Mo52 4.60 2.51 12.60; Mo54 5.47 7.66 12.68; Mo55 4.55 10.31 12.56; Mo61 0.82 5.17 12.69; Mo62 -0.02 7.69 12.59; Mo63 2.71 0.00 12.57; Mo64 1.83 2.59 12.59; Mo65 3.06 6.42 14.62; Br66 5.41 7.26 15.34; Br67 2.31 9.07 14.99; Br68 0.73 5.56 15.33; Br70 3.47 3.44 14.79"}, "run_times": ["search for an adatom's site with the learned potential PET-MAD and D3(BJ), 2 runs (72 atoms): 471 to 584 s each on 16 vCPUs (AMD EPYC).", "r²SCAN+rVV10 relaxation, with the learned potential PET-MAD choosing the steps, 11 runs (67 to 72 atoms): 106 to 1,387 s each on 16 vCPUs (AMD EPYC, AMD EPYC 9755, Intel Xeon).", "r²SCAN+rVV10 single point, with a search for lower electronic states, 19 runs (67 to 72 atoms): 592 to 1,811 s each on 16 vCPUs (AMD EPYC, AMD EPYC 9755, Intel Xeon).", "r²SCAN+rVV10 relaxations of a molecule in the DFT code, from several shapes and spins (5 atoms): 705 s on 8 vCPUs (AMD EPYC).", "starts for a second search with the learned potential PET-MAD and D3(BJ), 2 runs (72 atoms): 177 to 278 s each on 8 vCPUs (AMD EPYC).", "searches for saddles and their ends with a learned potential, and not DFT, 3 runs (72 atoms): 13 to 33 s each on one shared H100.", "single points on a second search's paths with the learned potential PET-MAD and D3(BJ), 2 runs (72 atoms): 49 to 59 s each on 4 vCPUs (AMD EPYC).", "search for the step's paths with the learned potential PET-MAD and D3(BJ), 2 runs (72 atoms): 771 to 1,822 s each on 16 vCPUs (Intel Xeon).", "r²SCAN+rVV10 search for saddles and their ends in the DFT code, with the learned potential PET-MAD choosing the steps (72 atoms): 7,298 s on 16 vCPUs (AMD EPYC).", "relaxations with the learned potential PET-MAD and D3(BJ) (67 atoms): 146 s on 8 vCPUs (Intel Xeon).", "r²SCAN+rVV10 relaxation of a molecule in the DFT code, with the learned potential PET-MAD choosing the steps, 2 runs (5 atoms): 56 to 115 s each on 16 vCPUs (AMD EPYC, Intel Xeon).", "r²SCAN+rVV10 single point of a molecule in the DFT code, with a search for lower electronic states, 2 runs (5 atoms): 33 to 41 s each on 16 vCPUs (AMD EPYC 9755, Intel Xeon).", "rev-vdW-DF2 single point of a molecule in the DFT code, with a search for lower electronic states (5 atoms): 26 s on 16 vCPUs (Intel Xeon).", "RPBE single point of a molecule in the DFT code, with a search for lower electronic states (5 atoms): 16 s on 16 vCPUs (AMD EPYC 9755).", "rev-vdW-DF2 single point, with a search for lower electronic states, 2 runs (72 atoms): 491 to 561 s each on 16 vCPUs (AMD EPYC 9755, Intel Xeon).", "RPBE single point, with a search for lower electronic states, 2 runs (72 atoms): 309 to 501 s each on 16 vCPUs (AMD EPYC 9755, Intel Xeon).", "rev-vdW-DF2 single points on 7 structures in the DFT code, with a search for lower electronic states (72 atoms): 2,563 s on 16 vCPUs (AMD EPYC).", "RPBE single points on 7 structures in the DFT code, with a search for lower electronic states (72 atoms): 4,985 s on 16 vCPUs (AMD EPYC 9755).", "r²SCAN+rVV10 force constants by finite differences in the DFT code, 9 runs (5 to 72 atoms): 105 to 2,793 s each on 16 vCPUs (AMD EPYC, AMD EPYC 9755, AMD EPYC 9R45, Intel Xeon, Intel Xeon 6975P-C).", "relaxations with a learned potential, and not DFT (72 atoms): 1 s on one shared H100."]}